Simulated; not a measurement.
{"formula": "Cr6RhIr5", "space_group": "Immm", "property": "electric field gradients and quadrupole couplings", "method": {"name": "r²SCAN", "program": "dft", "known_error": "These runs use the DFT code's usual PAW data, as the ground state did."}, "notes": ["The gradients are for atoms at rest. Vzz is the tensor's principal value of largest size. A coupling is the size of eQVzz/h, for the isotope's tabulated quadrupole moment Q (Stone, IAEA, INDC(NDS)-0833, 2021). A site's number counts its element's sites in the structure's order.", "Spin–orbit coupling is left out, which can move the gradients at and beside Ir. In our tests it moved some heavy elements' by next to nothing, and Bi's in Bi₂Se₃ by over half.", "The gradients are those of the magnetic state, whose order, uneven filling of the orbitals or slight distortion can give a site a gradient or an asymmetry that the structure's symmetry forbids. Where it makes a site's atoms differ, the largest is given. An NQR line leaves out the hyperfine field of that order, which would split it.", "The remaining notes are on the crystal's structure and ground state.", "r²SCAN puts the magnetic metals Cr, Fe and Co too low in energy beside many of their compounds, so one that has been made can seem unstable, most of all where that element is among its competing phases.", "r²SCAN can give a metal moments that are too large, or that the real one lacks, and can choose the wrong order.", "r²SCAN's large moments on Cr made several metals' volumes over 5% too large in our tests."], "caution": "Some of these results are doubtful; see the notes after them.", "values": {"sites": {"Cr1": {"Vzz_1e21_V_per_m2": -0.83, "asymmetry": 0.45, "isotope": "53Cr", "quadrupole_coupling_size_MHz": 3.03, "highest_NQR_line_MHz": 1.56}, "Cr2": {"Vzz_1e21_V_per_m2": -1.0, "asymmetry": 0.29, "isotope": "53Cr", "quadrupole_coupling_size_MHz": 3.63, "highest_NQR_line_MHz": 1.84}, "Rh": {"Vzz_1e21_V_per_m2": 3.84, "asymmetry": 0.04}, "Ir1": {"Vzz_1e21_V_per_m2": 7.52, "asymmetry": 0.13, "Vzz_axis": "along b", "isotope": "191Ir", "quadrupole_coupling_size_MHz": 148, "highest_NQR_line_MHz": 74.4}, "Ir2": {"Vzz_1e21_V_per_m2": 7.5, "asymmetry": 0.04, "Vzz_axis": "along b", "isotope": "191Ir", "quadrupole_coupling_size_MHz": 148, "highest_NQR_line_MHz": 74.0}, "Ir3": {"Vzz_1e21_V_per_m2": 8.72, "asymmetry": 0.0, "Vzz_axis": "along b", "isotope": "191Ir", "quadrupole_coupling_size_MHz": 172, "highest_NQR_line_MHz": 86.0}}}, "structure": {"cell": {"a": 3.84, "b": 7.381, "c": 11.526}, "sites": [["Cr", "4g", 0, 0.2497, 0], ["Cr", "8l", 0, 0.2501, 0.3332], ["Rh", "2b", 0, 0.5, 0.5], ["Ir", "2c", 0.5, 0.5, 0], ["Ir", "4i", 0, 0, 0.1664], ["Ir", "4j", 0.5, 0, 0.3327]], "relaxed_in": "r²SCAN", "starting_structure": "a calculated one from the Alexandria database"}, "ground_state": {"method": "r²SCAN", "program": "dft", "energy_above_hull_meV_per_atom": 9, "magnetic_order": "antiferromagnetic"}, "notes_on_the_results": {"notes": ["By Löwdin's projections in the DFT code, Ir1's d orbitals hold 7.96 electrons, and dxy + dx²−y² − (dxz + dyz)/2 − dz² is −0.07, with z along the axis of Vzz; Ir2's d orbitals hold 7.97 electrons, and dxy + dx²−y² − (dxz + dyz)/2 − dz² is −0.06, with z along the axis of Vzz; Ir3's d orbitals hold 7.96 electrons, and dxy + dx²−y² − (dxz + dyz)/2 − dz² is −0.08, with z along the axis of Vzz. These counts move charge from anions to cations, so they compare only between sites with like neighbours, and to about 0.03 electron. A positive imbalance makes Vzz more positive, but uneven p orbitals, which aren't counted, often outweigh it.", "The gradient at Ir1, Ir2 and Ir3 is less sure than the known error says.", "At Cr1, Cr2 and Rh, a coarser mesh of k-points may change the gradient by up to a quarter, or by 0.04 × 10²¹ V/m² where it is small."]}, "run_times": {"this_property": ["r²SCAN single point with electric field gradients (24 atoms, 576 k-points, spin-polarised): 2.3 min on 16 vCPUs (Intel Xeon).", "r²SCAN single point with electric field gradients on a coarser k-mesh as a check (24 atoms, 270 k-points, spin-polarised): 74 s on 16 vCPUs (Intel Xeon).", "r²SCAN single point (24 atoms, 270 k-points, spin-polarised): 73 s on 16 vCPUs (AMD EPYC).", "Together these used 76 vCPU-minutes."]}}